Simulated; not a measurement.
{"formula": "Ga2Te5", "space_group": "C2/m", "property": "spin–orbit splittings at the band edges", "method": {"name": "r²SCAN with spin–orbit coupling", "program": "dft", "known_error": "In our tests on 11 semiconductors with no atom heavier than tellurium, r²SCAN's split-off energies were typically 5% under the measured ones (in Carrier and Wei, arXiv:cond-mat/0403409), while its gaps are usually too narrow, and its spin splittings have had only one test against measurement (Sakano et al., arXiv:1205.3005)."}, "notes": ["The bands, and so the gap, were made self-consistent with spin–orbit coupling, with no atom moved.", "The crystal has an inversion, which with time reversal keeps every level twofold, so no band's spins are split.", "Coordinates of k are in the reciprocal axes of the conventional cell.", "The remaining notes are on the crystal's structure and ground state.", "Without spin–orbit coupling, a narrow gap in r²SCAN+rVV10 of a compound of Sb, Te, Hg or Tl can be too wide as well as too narrow."], "caution": "The crystal's structure or ground state is in some doubt; see the notes after the results.", "values": {"r²SCAN_gap_without_the_coupling_eV": 0.55, "r²SCAN_gap_with_the_coupling_eV": 0.53, "valence_top_at": "near k = (0.01, 0.18, 0)", "conduction_bottom_at": "zone-boundary point k = (1, 0, −0.5)", "valence_spin_splitting_meV": 0, "valence_spin_splitting_coefficient_α_eV_Å": 0, "conduction_spin_splitting_meV": 0, "conduction_spin_splitting_coefficient_α_eV_Å": 0}, "measured": ["Measured on Ga2Te5 (I4/m): smallest direct gap 1.36 eV (film, optical absorption corrected for scattering)."], "structure": {"cell": {"a": 13.363, "b": 4.172, "c": 9.955, "beta": 126.14}, "sites": [["Ga", "4i", 0.3773, 0, 0.5954], ["Te", "2a", 0, 0, 0], ["Te", "4i", 0.1819, 0, 0.6084], ["Te", "4i", 0.4085, 0, 0.1226]], "relaxed_in": "r²SCAN+rVV10", "starting_structure": "a calculated one from the Alexandria database"}, "ground_state": {"method": "r²SCAN+rVV10", "program": "dft", "energy_above_hull_meV_per_atom": 7, "magnetic_order": "none"}, "notes_on_the_results": {"notes": ["Without the coupling, neither edge is a threefold level that lies clear of the other bands, so no split-off energy is given.", "The remaining notes are on the crystal's structure and ground state.", "The crystal lies 7 meV per atom above another structure of this formula, one from the Materials Project in space group I4/m."]}, "run_times": {"this_property": ["r²SCAN single point, 2 runs (7 atoms): 6 s (48 k-points) and 11 s (180 k-points) on 4 vCPUs (AMD EPYC).", "r²SCAN single point with band energies (7 atoms, 108 k-points, bands at 170 k-points): 9 s on 16 vCPUs (AMD EPYC).", "r²SCAN single point with band energies, 2 runs (7 atoms, 108 k-points): 13 s (bands at 35 k-points) and 15 s (bands at 60 k-points) on 4 vCPUs (AMD EPYC).", "r²SCAN+SOC single point with band energies (7 atoms, 81 k-points, with a search for the band edges over many further k-points): 15 s on 16 vCPUs (AMD EPYC).", "Together these used 9.4 vCPU-minutes."]}}